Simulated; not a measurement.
{"formula": "Sr3VN3", "space_group": "Cmcm", "property": "elastic stiffness", "method": {"name": "r²SCAN, from the stresses under strains of about 1% with the atoms relaxed, at 0 K", "program": "dft", "known_error": "In our tests of r²SCAN on semiconductors and insulators without moments, the bulk modulus was typically 6% from the measured one (167 crystals), and the shear modulus 4%, mostly too high (57)."}, "notes": ["The constants are the independent ones, in Voigt's notation, with x along a and y in the plane of a and b.", "The first three moduli are a polycrystal's, as Hill's means of Reuss's and Voigt's bounds, and they give the sound speeds and the Debye temperature. The hydrostatic bulk modulus is a single crystal's, in the limit of zero pressure. The minimum conductivity is Cahill's estimate of what vibrations alone would carry in the same solid fully disordered, at high temperature, and isn't the crystal's.", "An elastically stable crystal can still have unstable vibrations."], "values": {"bulk_modulus_GPa": 76.9, "shear_modulus_GPa": 41.0, "young_modulus_GPa": 104, "poisson_ratio": 0.27, "elastically_stable": true, "elastic_constants_GPa": {"C11": 126, "C12": 49.5, "C13": 46.4, "C22": 137, "C23": 46.0, "C33": 146, "C44": 44.1, "C55": 38.2, "C66": 34.8}, "density_g_per_cm3": 4.52, "hydrostatic_bulk_modulus_GPa": 76.9, "bulk_modulus_bounds_GPa": [76.9, 77.0], "shear_modulus_bounds_GPa": [40.7, 41.3], "universal_anisotropy_index": 0.07, "bulk_over_shear_modulus": 1.88, "young_moduli_along_x_y_z_GPa": [102, 111, 123], "linear_compressibilities_along_x_y_z_per_TPa": [4.79, 4.25, 3.97], "longitudinal_sound_speed_km_per_s": 5.4, "transverse_sound_speed_km_per_s": 3.01, "mean_sound_speed_km_per_s": 3.35, "debye_temperature_K": 376, "minimum_lattice_thermal_conductivity_W_per_m_K": 0.9}, "structure": {"cell": {"a": 8.889, "b": 10.87, "c": 5.413}, "sites": [["Sr", "4c", 0, 0.1093, 0.25], ["Sr", "8g", 0.208, 0.384, 0.25], ["V", "4c", 0, 0.7012, 0.25], ["N", "4c", 0, 0.8691, 0.25], ["N", "8g", 0.1833, 0.6292, 0.25]], "relaxed_in": "r²SCAN", "starting_structure": "a calculated one from the Open Quantum Materials Database"}, "ground_state": {"method": "r²SCAN", "program": "dft", "energy_above_hull_meV_per_atom": 65, "magnetic_order": "none"}, "notes_on_the_results": {"notes": ["The remaining notes are on the crystal's structure and ground state.", "At its size, the gap in r²SCAN is typically 20 to 40% too narrow, by our tests, and can be under half the real one."]}, "run_times": {"this_property": ["r²SCAN relaxation in a fixed cell for the elastic constants, 7 runs (14 atoms, 64 k-points): from 7 s (2 steps) to 15 s (6 steps) on 16 vCPUs (AMD EPYC), summing to 79 s."]}}